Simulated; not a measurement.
{"formula": "ZrRuGe2", "space_group": "Pbam", "property": "Bader charges", "method": {"name": "r²SCAN, with Bader's analysis of the density", "program": "our DFT code", "known_error": "In our tests on over 100 crystals, our DFT code's and VASP's mean charges of an element differed by 0.01 e in the median, and by about 0.3 e at most, in perchlorates, where our DFT code's match a calculation with all the electrons."}, "notes": ["Sites are numbered by element in the order of the structure's list, and are given only where an element's atoms differ by 0.05 e or more.", "A Bader charge is not an oxidation state: in a salt it's usually smaller, and in an alloy it also counts how the atoms share the space.", "Our own script averages the atoms' charges, and gives any maximum of the density on a bond between two like atoms of a non-metal or metalloid to those atoms.", "Electrons between the atoms, as in an electride, count as an atom's unless the density has a maximum there."], "structure": {"cell": {"a": 9.319, "b": 10.483, "c": 8.047}, "sites": [["Zr", "4g", 0.1632, 0.1796, 0], ["Zr", "8i", 0.1757, 0.4494, 0.2411], ["Ru", "4e", 0, 0, 0.2473], ["Ru", "8i", 0.0916, 0.741, 0.2528], ["Ge", "4g", 0.0399, 0.6148, 0], ["Ge", "4g", 0.1304, 0.8963, 0], ["Ge", "4h", 0.0379, 0.6137, 0.5], ["Ge", "4h", 0.1307, 0.9005, 0.5], ["Ge", "8i", 0.1582, 0.1805, 0.3472]], "relaxed_in": "r²SCAN", "starting_structure": "a calculated one from the Materials Cloud three-dimensional crystals database, as copied in the data set Massive Atomic Diversity"}, "values": {"mean_charges_e": {"Zr": 1.54, "Ru": -0.65, "Ge": -0.44}, "charges_of_unlike_sites_e": {"Zr1": 1.57, "Zr2": 1.52, "Ru1": -0.61, "Ru2": -0.67, "Ge1": -0.88, "Ge2": -0.71, "Ge3": -0.36, "Ge4": -0.15, "Ge5": -0.27}, "mean_basin_volumes_Å3": {"Zr": 14.1, "Ru": 17.2, "Ge": 17.1}}, "ground_state": {"method": "r²SCAN", "program": "our DFT code", "energy_above_hull_meV_per_atom": 0, "magnetic_order": "none"}, "run_times": {"this_property": ["Our DFT code, r²SCAN single point with Bader charges (48 atoms, 120 k-points): 2.0 min on 16 vCPUs (AMD EPYC)."]}}